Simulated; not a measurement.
{"formula": "AlPO4", "space_group": "C222_1", "property": "piezoelectric response", "method": {"name": "r²SCAN, from the Berry phases and stresses of strained cells, the Born charges and the vibrations at Γ, at 0 K", "program": "dft", "known_error": "In our tests of r²SCAN on three crystals like wurtzite, d₃₃ was 2 to 20% from the measured one, and a soft crystal's coefficients, or those whose electrons' and atoms' parts largely cancel, can be much further off."}, "notes": ["The coefficients are the independent ones of one domain, in Voigt's notation, with x along a and y in the plane of a and b. e is for a held strain, and d for a free crystal. Both change sign in the inverted crystal.", "The remaining notes are on the crystal's structure and ground state.", "The gap in r²SCAN is typically 20 to 30% too narrow, by our tests."], "caution": "The crystal's structure or ground state is in some doubt; see the notes after the results.", "structure": {"cell": {"a": 7.096, "b": 7.111, "c": 6.996}, "sites": [["Al", "4a", 0.1974, 0, 0], ["P", "4b", 0, 0.3043, 0.25], ["O", "8c", 0.0541, 0.1828, 0.0784], ["O", "8c", 0.1662, 0.4286, 0.3067]], "relaxed_in": "r²SCAN", "starting_structure": "a calculated one from the Materials Project"}, "values": {"largest_longitudinal_e_C_per_m2": 0.25, "largest_longitudinal_d_pC_per_N": 2.9, "largest_shear_d_pC_per_N": 5.4, "size_of_hydrostatic_d_pC_per_N": 0.0, "largest_longitudinal_g_mV_m_per_N": 84.6, "largest_thickness_coupling_k2_percent": 3.2, "largest_shear_thickness_coupling_k2_percent": 3.7, "largest_clamped_film_e31f_C_per_m2": 0.27, "largest_harvesting_figure_GPa": 2.2, "e_C_per_m2": {"e14": -0.27, "e25": -0.27, "e36": -0.11}, "d_pC_per_N": {"d14": -5.1, "d25": -4.7, "d36": -5.4}, "elastic_constants_GPa": {"C11": 41.4, "C12": 4.7, "C13": -4.9, "C22": 41.9, "C23": -4.8, "C33": 36.5, "C44": 53.5, "C55": 56.0, "C66": 19.6}}, "ground_state": {"method": "r²SCAN", "program": "dft", "energy_above_hull_meV_per_atom": 8, "magnetic_order": "none"}, "notes_on_the_results": {"notes": ["The longitudinal e is largest in size along (x, y, z) = (0.58, 0.58, 0.58), at −0.25 C/m². Of that, −0.01 comes from the electrons with the atoms held, and −0.24 from the atoms' shifts, to which the vibration at 443 cm⁻¹ (52% O and 42% Al, by kinetic energy) gives −0.20.", "A plate's most nearly longitudinal thickness vibration has a coupling k² of up to 3.2%, with the plate's normal along (x, y, z) = (0.69, 0.69, 0.23). Along it, the static permittivity with the cell held is 3.8, and the stiffness against stretching is 49 GPa. A shear thickness vibration's k² is up to 3.7%, with the normal along (x, y, z) = (0.71, 0.71, 0.00). Its motion is along (x, y, z) = (0.00, 0.00, 1.00), with an e of 0.27 C/m² in size and a stiffness at zero field of 54.7 GPa. The static permittivity along that normal is 3.9.", "In a film that its substrate holds in the plane, the transverse coefficient e₃₁,f, which is the charge on its faces for a stretch in the plane, is up to 0.27 C/m² in size, with the film's normal along a. With that normal, e₃₁,f is −0.27 C/m² for a stretch along (x, y, z) = (0.00, 0.71, 0.71), against +0.27 for one across that. Of the −0.27, −0.03 comes from the electrons with the atoms held, and −0.24 from the atoms' shifts, to which the vibration at 443 cm⁻¹ (52% O and 42% Al, by kinetic energy) gives −0.52. The harvesting figure e₃₁,f²/ε is up to 2.2 GPa, with the normal along a, where the film's relative permittivity is 3.9.", "In size, the largest longitudinal d is 2.9 pC/N, along (x, y, z) = (0.58, 0.58, 0.58). The largest voltage coefficient g of a plate with electrodes on its faces, which is d over the free crystal's permittivity, both along its normal, is 84.6 mV m/N, along (x, y, z) = (0.57, 0.57, 0.58). The largest shear coefficient of any cut is 5.4 pC/N in size, with the field along c, and the shear in the plane normal to the field. The crystal isn't polar, so an equal pressure on all sides gives no polarisation.", "The remaining notes are on the crystal's structure and ground state.", "The crystal lies 8 meV per atom above another structure of this formula, a measured one (COD 9010367) in space group P3_121."]}, "run_times": {"this_property": ["r²SCAN DFPT Γ-point phonons, permittivity and Born charges with their ground state (12 atoms, 72 k-points, further k-points of its own for the field's response): 13 s on 16 vCPUs (AMD EPYC).", "r²SCAN single point with Berry-phase polarisation, 7 runs (12 atoms, 100 k-points): 11 to 28 s each on 4 vCPUs, summing to 2.2 min.", "Together these used 12 vCPU-minutes."]}}